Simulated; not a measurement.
{"property": "migration barrier of a dopant or an impurity", "host": "WSe2", "host_structure": "bulk 2H", "guest": "P", "defect": "interstitial P", "charge": 1, "unpaired_electrons": 0, "choice_of_charge": "A rough first look in r²SCAN tried the charges +3, +1, 0 and −1, and set aside −1, for which it had no lowest form that held its carriers. This one was taken as the lowest of the rest over part of the gap. It needn't be the stable one at a given Fermi level.", "definition": "The highest point of the lowest path that was found on which the guest can travel without end in at least one direction, counted from the defect's lowest form (a form is a relaxed local minimum), at a fixed charge and spin. As for diffusion in equilibrium, the path needn't pass through that form, though a guest that starts there has to get out of it first. The guest may take a host atom's site while that atom stays beside it (within 3.3 Å for the lowest form, unless the path has a lower one, and about 4.7 Å on the way, or 0.3 Å more in the larger cell). It leaves out the energy to form the defect, and any trapping at others.", "method": "Plane-wave PAW DFT in our DFT code, on the host's measured lattice (Schutte et al., 1987, doi:10.1016/0022-4596(87)90057-0), with the supercell fixed and all atoms free, but for one far atom in each layer, whose two coordinates along the layer were fixed to keep the layers in register. Forms were relaxed from many starts and joined by climbing-image elastic bands, in r²SCAN at 420 eV, in 72 sites with one mean-value k-point. The search then went on from its low forms and hops in 192 sites with one mean-value k-point. In all it took 144 relaxations and 103 bands in r²SCAN. r²SCAN's barrier is from single points on the deciding structures, at 520 eV with 2×2×2 k-points. HSE06's adds to each of those the change from r²SCAN to HSE06 in the 72-site cell, where both relaxed the forms and the bands. HSE06 had no search of its own. The barrier has no spin polarisation. Single points at 420 eV, with the searches' k-points, then tested the lowest form and the highest saddle against r²SCAN's triplet and, if that lay under 2.5 eV above, against a start with opposite spins. Warnings about magnetism can come from those. A charged cell has a uniform background, and no correction, which would nearly cancel in a barrier. There is no zero-point, thermal, spin–orbit or added dispersion term.", "known_errors": "Against measured barriers of interstitials, r²SCAN missed 13 in covalent semiconductors, mostly silicon, by 0.11 eV on average (at worst 0.75 too low); 5 of H, Li and He in TiO₂, SnO₂ and In₂O₃ by 0.42 eV on average (at worst 1.15 too low); and 10 loosely measured ones, most in nitrides, by 0.43 eV on average (at worst 1.15 too low). HSE06 did about as well. None was of a halogen or in HfO₂, ZrO₂ or Al₂O₃, and a measured barrier can include trapping or be along a harder direction. The search can miss a lower form or path. A second one, with other random starts and twice the effort, moved 3 of 97 barriers by over 0.1 eV. VASP, on the same structures, came within 0.02 eV of 18 r²SCAN barriers of closed-shell defects in hosts with a gap, on average, and 0.11 at worst.", "doubts": ["Some of these results are doubtful; see the notes after them."], "migration_barrier_eV": {"r2SCAN": 1.58, "HSE06": 1.49}, "r2SCAN_barrier_is_for_travel": "within the (0 0 1) plane", "directions": {"about": "These are r²SCAN's as relaxed, and those by extent count from form A. Directions and planes are in the conventional cell, and stand for their equivalents, which together may span more dimensions than one path does. All but the lowest had a lighter search, and so are upper bounds.", "r2SCAN_barriers_by_extent_of_travel_eV": {"within the (0 0 1) plane": 1.55, "in all three dimensions": 2.11}}, "path": {"about": "Structures and energies here are r²SCAN's as relaxed, before the final single points, and energies count from form A. A letter stands for all of a form's copies by symmetry, and a hop may be taken either way. Up to five of the lowest forms are listed, with those on the path. Other atoms than those named may lie well off their sites. A hop's end can differ from its form's energy, since with few k-points the copies do, and since nearly alike structures count as one form.", "forms": {"A": {"r2SCAN_energy_eV": 0.0, "is": "P 0.7 Å from a site of Se, with a displaced Se atom 2.1 Å from it. Nearest to the guest are 1 Se at 2.07 Å and 3 W at 2.32 to 2.36 Å."}, "B": {"r2SCAN_energy_eV": 0.08, "is": "P 0.8 Å from a site of Se, with a displaced Se atom 2.1 Å from it. Nearest to the guest are 1 Se at 2.07 Å and 3 W at 2.28 to 2.45 Å."}, "C": {"r2SCAN_energy_eV": 0.22, "is": "P between the sites. Nearest to the guest are 3 W at 2.24 Å and 6 Se at 2.57 to 2.58 Å."}, "D": {"r2SCAN_energy_eV": 1.03, "is": "P between the sites. Nearest to the guest are 1 Se at 2.12 Å, 1 W at 2.41 Å and 1 Se at 2.45 Å."}, "E": {"r2SCAN_energy_eV": 1.04, "is": "P between the sites, with a displaced W atom 2.4 Å from it. Nearest to the guest are 2 Se at 2.25 Å and 3 W at 2.39 to 2.46 Å."}, "F": {"r2SCAN_energy_eV": 1.29, "is": "P between the sites. Nearest to the guest are 4 Se at 2.44 to 2.46 Å and 2 Se at 2.72 to 2.73 Å."}, "G": {"r2SCAN_energy_eV": 1.34, "is": "P between the sites. Nearest to the guest are 3 Se at 2.24 to 2.37 Å."}}, "hops": [{"hop": 1, "between": ["F", "G"], "largest_moves": "P by 1.3 Å", "r2SCAN_energies_along_it_eV": [1.38, 1.32, 1.55, 1.37, 1.35], "is_the_highest": true}, {"hop": 2, "between": ["G", "G"], "largest_moves": "P by 1.0 Å", "r2SCAN_energies_along_it_eV": [1.35, 1.36, 1.52, 1.37, 1.34]}], "a_sequence_of_hops_that_repeats": [1, 2, 1], "at_the_highest_saddle": "Nearest to the guest are 2 Se at 2.20 to 2.33 Å and 1 Se at 2.56 Å.", "r2SCAN_top_of_the_lowest_path_found_that_passes_through_A_as_relaxed_eV": 1.89}, "r2SCAN_as_relaxed_by_sites_in_the_supercell_eV": {"72": 1.44, "192": 1.55, "72, for the larger cell's form and saddle": 1.43}, "structures": {"about": "The cells are the host's measured ones. The atoms are those within 4.5 Å of the guest, in Å from it, as r²SCAN relaxed them. The saddle needn't lie beside the lowest form.", "space_group": "P6_3/mmc (194)", "conventional_cell_ang": [[3.282, 0.0, 0.0], [-1.641, 2.842, 0.0], [0.0, 0.0, 12.96]], "supercell_ang": [[13.128, 0.0, 0.0], [-6.564, 11.369, 0.0], [0.0, 0.0, 25.92]], "lowest_form": ["P 0.00 0.00 0.00", "Se -0.23 0.18 2.05", "W 1.71 -0.97 -1.23", "W -1.76 -0.94 -1.23", "W -0.05 2.02 -1.23", "Se -0.03 0.03 -2.86", "Se 1.60 -2.77 0.55", "Se 3.21 0.02 0.55", "Se -1.66 -2.77 0.54", "Se 1.58 2.84 0.54", "Se -3.28 0.02 0.53", "Se -1.65 2.86 0.53", "W -0.02 -3.76 -1.10", "W 3.26 1.92 -1.11", "W -3.30 1.92 -1.12", "Se 1.62 -2.89 -2.82", "Se -1.68 -2.88 -2.81", "Se 3.33 0.06 -2.82", "Se 1.66 2.91 -2.81", "Se -3.38 0.06 -2.84", "Se -1.72 2.92 -2.83", "Se 1.68 -0.96 4.03", "Se -1.69 -0.98 4.05"], "highest_saddle": ["P 0.00 0.00 0.00", "Se 0.86 0.74 -1.88", "Se -0.59 1.47 1.70", "Se 1.07 -1.45 1.82", "Se -0.71 -2.20 -1.65", "Se -2.36 0.68 -1.72", "Se -2.24 -1.38 1.67", "Se 2.64 1.46 1.67", "W 1.06 0.52 3.40", "W 0.95 -1.29 -3.34", "Se 2.58 -2.19 -1.63", "W -0.80 1.65 -3.45", "Se -0.71 3.47 -1.68", "W -2.28 0.53 3.32", "W -0.64 -2.32 3.40", "W -2.33 -1.24 -3.33", "Se -3.90 1.49 1.63"]}, "notes_on_the_results": {"doubts": ["r²SCAN's barrier changed by +0.12 eV from the smaller supercell to the larger, so it may not be converged in the cell's size. The larger has twice as many layers but is only 15% wider, so the guest is hardly more dilute along them.", "At the lowest form or the saddle a carrier is only weakly bound, and spreads over much of the supercell."]}, "warnings_in_any_run_including_those_set_aside": {"cutoff_below_recommended": "The cutoff of 420 eV is below the recommended 500 eV.", "lost_moment": "An atom or the cell lost its initial magnetic moment.", "neb_end_point": "The last end point has a residual force of 0.0877 eV/Å, so the barrier from this end point is underestimated.", "neb_electronic_states": "The barrier may be based on energies from two different electronic states.", "gap_may_close": "The band gap may be spurious or overestimated because this calculation uses exact exchange with too few k-points."}, "run_times": ["a first look at one charge, with several r²SCAN relaxations side by side, in our DFT code (73 atoms): 483 s on 16 vCPUs (AMD EPYC).", "a stretch of the search, which is many r²SCAN relaxations and elastic bands, in our DFT code, 4 runs (73 atoms): 2,723 to 6,281 s each on 16 vCPUs (AMD EPYC).", "r²SCAN single point, in our DFT code, 2 runs (73 atoms): 33 to 34 s each on 16 vCPUs (AMD EPYC).", "a stretch of the search, which is many r²SCAN relaxations and elastic bands, in our DFT code, 2 runs (193 atoms): 4,834 to 6,700 s each on 32 vCPUs (AMD EPYC).", "r²SCAN single point, at the higher cutoff and on the finer mesh, in our DFT code, 5 runs (193 atoms): 513 to 635 s each on 16 vCPUs (AMD EPYC).", "relaxations in r²SCAN and then in HSE06, in our DFT code, 2 runs (73 atoms): 215 to 228 s each on 16 vCPUs (AMD EPYC).", "elastic bands in r²SCAN and then in HSE06, with their ends' relaxations, in our DFT code, 3 runs (73 atoms): 1,010 to 1,615 s each on 16 vCPUs (AMD EPYC).", "HSE06 single point, in our DFT code (73 atoms): 129 s on 16 vCPUs (AMD EPYC).", "r²SCAN single points that test a closed shell against spin-polarised states, in our DFT code (193 atoms): 1,025 s on 32 vCPUs (AMD EPYC).", "r²SCAN and HSE06 single points that test a closed shell against spin-polarised states, in our DFT code, 2 runs (73 atoms): 802 to 1,500 s each on 16 vCPUs (AMD EPYC)."]}